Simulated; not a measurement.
{"formula": "La4SI5", "space_group": "C2/m", "property": "Bader charges", "method": {"name": "r²SCAN+rVV10, with Bader's analysis of the density", "program": "our DFT code", "known_error": "In our tests on over 100 crystals, our DFT code's and VASP's mean charges of an element differed by 0.01 e in the median, and by about 0.3 e at most, in perchlorates, where our DFT code's match a calculation with all the electrons."}, "notes": ["Sites are numbered by element in the order of the structure's list, and are given only where an element's atoms differ by 0.05 e or more.", "A Bader charge is not an oxidation state: in a salt it's usually smaller, and in an alloy it also counts how the atoms share the space.", "Our own script averages the atoms' charges, and gives any maximum of the density on a bond between two like atoms of a non-metal or metalloid to those atoms.", "Electrons between the atoms, as in an electride, count as an atom's unless the density has a maximum there.", "The values leave out spin–orbit coupling."], "structure": {"cell": {"a": 19.405, "b": 4.234, "c": 9.042, "beta": 104.09}, "sites": [["La", "4i", 0.1478, 0, 0.0721], ["La", "4i", 0.4992, 0, 0.2115], ["S", "2a", 0, 0, 0], ["I", "2c", 0, 0, 0.5], ["I", "4i", 0.3276, 0, 0.1896], ["I", "4i", 0.3314, 0, 0.6493]], "relaxed_in": "r²SCAN+rVV10", "starting_structure": "a calculated one from the Alexandria database"}, "values": {"mean_charges_e": {"La": 1.4, "S": -1.87, "I": -0.74}, "charges_of_unlike_sites_e": {"I1": -0.76, "I2": -0.77, "I3": -0.71}, "mean_basin_volumes_Å3": {"La": 25.3, "S": 27.7, "I": 46.1}}, "ground_state": {"method": "r²SCAN+rVV10", "program": "our DFT code", "energy_above_hull_meV_per_atom": 0, "magnetic_order": "none"}, "run_times": {"this_property": ["Our DFT code, r²SCAN+rVV10 single point with Bader charges (10 atoms, 288 k-points): 34 s on 16 vCPUs (Intel Xeon)."]}}